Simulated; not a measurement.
{"formula": "TlW(PO4)2", "space_group": "P-1", "property": "magnetic ground state among collinear orders", "method": {"name": "r²SCAN+U (U = 3 eV on W)", "program": "dft", "known_error": "On oxides and halides with a U in our tests, it told rightly whether a magnet has a net moment or is an antiferromagnet in 158 of 184, missed measured ordered moments by 0.3 μB on average, and gave an order to 10 of 11 that really have none. Its competing phases and elements may have used any of our builds. Put on one zero, their energies agreed within 0.13 meV per atom in nine of ten, but about one magnetic run in fifty ended in another state."}, "notes": ["The moments are spins alone, and a site's is that within a sphere whose radius is about 0.4 of its atom's shortest bond. That holds only a third to three quarters of a 4d or 5d ion's spin.", "The values with spin–orbit coupling rest on a further run, with no atom moved and the spins started along c. All the others leave it out.", "The gap in r²SCAN+U may be too narrow, but a U on Mo or W can also open a gap in a crystal that is really a metal.", "The magnetic orders were compared without spin–orbit coupling, which is strong on W, and can change which is lowest.", "A U can give moments to a compound with one d electron that really has none, as it does the metal SrVO₃, and VO₂, whose ions really pair.", "With a U, an order of the d orbitals can distort a crystal far more than it really does."], "caution": "Some of these results are doubtful; see the notes after them.", "values": {"magnetic_order": "ferromagnetic", "kind_of_order_is_decided_in_this_method": false, "net_moment_μB_per_formula_unit": 1.0, "magnetisation_T": 0.066, "site_moments_μB": {"W": 0.46}, "with_spin_orbit": {"sizes_of_spin_moments_μB": {"W": 0.45}, "net_spin_moment_μB_per_formula_unit": 0.98}, "without_it_on_the_same_k_points": {"sizes_of_spin_moments_μB": {"W": 0.46}, "net_spin_moment_μB_per_formula_unit": 1.0}, "list_of_orders": [{"order": "spins opposed in none of the W–W pairs at 4.87 Å and all at 8.97 Å", "energy_meV_per_magnetic_atom": 0.0}, {"order": "parallel spins", "energy_meV_per_magnetic_atom": 0}, {"order": "spins opposed in 1/4 of the W–W pairs at 4.87 Å and none at 8.97 Å", "energy_meV_per_magnetic_atom": 1.5}, {"order": "spins opposed in all of the W–W pairs at 4.87 Å and none at 8.97 Å", "energy_meV_per_magnetic_atom": 1.7}]}, "structure": {"cell": {"a": 4.868, "b": 4.879, "c": 8.973, "alpha": 105.07, "beta": 90.14, "gamma": 119.21}, "sites": [["Tl", "1a", 0, 0, 0], ["W", "1f", 0.5, 0, 0.5], ["P", "2i", 0.225, 0.4661, 0.7045], ["O", "2i", 0.1133, 0.8435, 0.3541], ["O", "2i", 0.2402, 0.7244, 0.6295], ["O", "2i", 0.301, 0.5879, 0.8772], ["O", "2i", 0.4596, 0.356, 0.6287]], "relaxed_in": "r²SCAN+U (U = 3 eV on W)", "starting_structure": "a calculated one from the Alexandria database"}, "ground_state": {"method": "r²SCAN+U", "program": "dft", "energy_above_hull_meV_per_atom": 9}, "notes_on_the_results": {"notes": ["By their coarse meshes of k-points, the list's energies can be several meV off.", "The crystal's relaxation began in space group R-3 with 12 atoms in the primitive cell, and didn't keep that symmetry.", "The magnetic order is undecided, since the lowest states are too close to rank with confidence. One of them has opposed spins and no net moment, and the values are for another.", "This is the lowest state found from ten collinear starts. The list's distances and energies, per W, are from rougher runs with fewer k-points, on the structure relaxed from parallel spins. With the full k-points, and relaxed only where that promised a gain, the best other state lies within 0.1 meV per W of it. In the rougher runs, an opposed order at +3.0 meV per W has a gap in r²SCAN+U that is 0.20 eV wider than parallel spins'. The list leaves out further states, from +1.7 up.", "The electrons with a U may settle in several states, and this is the lowest that a search found in this cell. The orbitals with a U have less symmetry than the starting structure, and the atoms were free to follow. A run that starts from free atoms' orbitals, with high parallel spins, ends instead in a metal. That lies 24 meV per atom above the lowest state that a search of the orbitals finds, with both on a starting guess that a learned potential had relaxed and DFT hadn't."]}}